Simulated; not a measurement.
{"formula": "La5Pd2Ge5", "space_group": "C2/m", "property": "plasma frequency and Fermi velocity", "method": {"name": "r²SCAN", "program": "The DFT code and BoltzTraP2 26.3.1", "known_error": "In our tests on 28 metals, its plasma frequencies missed the measured ones by 13% in the median and were mostly too high, most of all in the magnets Fe and FeSn, at 1.7 and 2.6 times the measured."}, "notes": ["BoltzTraP2 interpolated the bands from 1440 irreducible k-points. The sums over the Fermi surface are at 300 K, without spin–orbit coupling. The plasma frequency is Drude's, unscreened. All electrons are taken to have one mean free path λ, which isn't calculated. Correlations that make electrons heavier are left out."], "values": {"plasma_frequency_eV": 1.92, "rms_fermi_velocity_1e5_m_per_s": 2.56, "resistivity_times_mean_free_path_1e-16_ohm_m2": 37.6, "lowest_plasma_frequency_eV": 1.67, "highest_plasma_frequency_eV": 2.08, "resistivity_times_mean_free_path_along_best_axis_1e-16_ohm_m2": 33.2, "resistivity_times_mean_free_path_along_worst_axis_1e-16_ohm_m2": 45.7}, "structure": {"cell": {"a": 15.802, "b": 4.439, "c": 11.574, "beta": 131.41}, "sites": [["La", "2a", 0, 0, 0], ["La", "4i", 0.1122, 0, 0.4186], ["La", "4i", 0.1943, 0, 0.818], ["Pd", "4i", 0.3564, 0, 0.7446], ["Ge", "2d", 0, 0.5, 0.5], ["Ge", "4i", 0.254, 0, 0.3135], ["Ge", "4i", 0.4408, 0, 0.1603]], "relaxed_in": "r²SCAN", "starting_structure": "a calculated one from the Alexandria database"}, "ground_state": {"method": "r²SCAN", "program": "dft", "energy_above_hull_meV_per_atom": 83, "magnetic_order": "none"}, "notes_on_the_results": {"notes": ["The plasma frequency is 2.08 eV along b, 1.98 at 17° from a and 1.67 at 17° from the normal to the ab plane, with a root mean square of 1.92. On their own k-mesh, these sums have 0.54 states per eV and atom at the Fermi level.", "The resistivity times λ is 33.2 × 10⁻¹⁶ Ω m² at 11° from a, 35.9 along b and 45.7 at 11° from the normal to the ab plane, with a harmonic mean of 37.6."]}, "run_times": {"this_property": ["r²SCAN single point with band energies, 7 runs (12 atoms, 160 k-points): from 17 s (bands at 205 k-points) to 65 s (bands at 1,440 k-points) on 16 vCPUs, summing to 4.0 min.", "BoltzTraP2, band interpolation and Boltzmann transport, 4 runs (12 atoms, 6 bands): from 3 s (205 irreducible k-points) to 8 s (1,440 irreducible k-points) on 4 vCPUs (Intel Xeon), summing to 18 s.", "Together these used 66 vCPU-minutes."]}}